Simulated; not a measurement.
{"formula": "ZrO2", "space_group": "P4_2/nmc", "property": "point defect", "of": {"defect": "Si on Zr's site"}, "method": {"name": "HSE06 supercell at one k-point, with the atoms relaxed from where r²SCAN left them after a search in PBEsol, and corrected for its size, with r²SCAN's changes of energy in a larger supercell of 144 atoms", "program": "VASP 6.6.1, with our DFT code for the band gap and the permittivities, and pydefect 0.10.1 for the correction", "known_error": "This sort of defect wasn't checked systematically, but donors' levels deeper than 0.1 eV were 0.3 eV from measured ones on average, and anion vacancies' 0.5 eV; those tests had no larger supercell and no relaxation in the hybrid. This method failed a later check on impurities of many sorts, though it would have passed without the cases in Ge. It missed 11 of 52 measured levels, and we allowed at most a fifth. With each missed one put at a band edge, it was off by 17% of the gap on average, and a guess of mid-gap by 24%. That leaves out 54 more, which it hadn't settled or hadn't been run for. Of the 33 in hosts other than Ge it missed 2, and was off by 9%, against that guess's 24%."}, "notes": ["Charges from +4 to −2 were calculated, in a supercell of 60 atoms whose images lie 9.6 Å apart. There, at one mean-value k-point, away from Γ, VASP relaxed 26 defect structures with PBEsol, and then, with r²SCAN, the best at each charge that the defect held. A relaxation stops, often at its first step in the second functional, once it is predicted to gain under 4 meV more in the first or 8 meV in the second, and that gain is counted. One that runs out of steps may have up to 50 meV left. The size correction (after Kumagai and Oba) uses a static permittivity of 18 to 75 by axis.", "An electron that might trap itself beside it wasn't sought. This Si has no valence electron left to give once the defect's charge is 0, so at +4 the further holes are on the host's atoms, some of which may have formed a new bond. Only the nearest neighbours are listed, so longer bonds may be left out.", "The remaining notes are on the crystal's structure and ground state.", "The gap in r²SCAN is typically 20 to 30% too narrow, by our tests."], "caution": "Some of these results are doubtful; see the notes after them.", "values": {"host_band_gap_eV": 5.72, "stable_charges": null, "transition_levels": [{"charges": "+4/+3", "above_valence_band_eV": 1.3, "below_conduction_band_eV": 4.41}, {"charges": "+3/0", "above_valence_band_eV": null, "below_conduction_band_eV": null}]}, "structure": {"origin_choice": 2, "cell": {"a": 3.601, "c": 5.228}, "sites": [["Zr", "2a", 0.75, 0.25, 0.75], ["O", "4d", 0.25, 0.25, 0.0532]], "relaxed_in": "r²SCAN", "starting_structure": "a calculated one from the Materials Project"}, "ground_state": {"method": "r²SCAN", "program": "our DFT code", "energy_above_hull_meV_per_atom": 27, "magnetic_order": "none"}, "notes_on_the_results": {"notes": ["VASP then relaxed the perfect cell and eight of the defect's structures in HSE06, on the same lattice. The perfect cell's atoms hardly moved. The valence-band top is the perfect cell's highest level, moved by r²SCAN's step from its k-point to the true top. The gap of 5.72 eV is HSE06's by our DFT code on r²SCAN's structure, plus the 0.01 eV by which relaxing widened it at the cell's k-point.", "The study in r²SCAN has these doubts. The closed shell at a charge of +2 came out unstable beside a stable open one, from whose structure it wasn't started. So a lower form or spin of it may have been missed, and its energy and levels aren't settled. The hybrid started only from its structures, so a level beside a charge of +2 isn't settled here either.", "With r²SCAN, VASP also relaxed the states that are stable or nearly so in a larger supercell, of 144 atoms whose images lie 12.7 Å apart, and corrected them likewise. That changed their energies by +0.37 eV at +4, +0.43 eV at +3, +0.24 eV at +2, +0.13 eV at +1, +0.21 eV at 0 and +0.01 eV at −2. HSE06 wasn't run in that cell, and its energies at those charges are given the same changes.", "As the Fermi level rises through the gap, the defect's charge seems to go from +4 to +3, then 0. (+4/+3) lies 1.30 eV above the valence-band top and 4.41 eV below the conduction-band bottom. (+3/0) isn't settled, and came out 1.37 eV above the valence-band top and 4.34 eV below the conduction-band bottom. It takes more than one electron at once (negative U), and there the charge +2 lies 0.08 eV higher and +1 lies 0.70 eV higher. No negative state was found to be stable in the gap (though the crossing (0/−2) lies only 0.05 eV inside the conduction band).", "Counting from the valence-band top, the study from r²SCAN's energies, in HSE06's gap of 5.71 eV on r²SCAN's structure, has (+4/+3) at 1.04 eV; (+3/0) at 1.30 eV. Not all of that study's levels are settled.", "At a charge of 0, it has 4 O at 1.68 Å, where Zr had 8 O at 2.07 to 2.40 Å. At a charge of +3, with one unpaired electron and 89% of the atoms' spin on two O, it has 5 O at 1.67 to 1.93 Å, where Zr had 8 O at 2.07 to 2.40 Å, and lies 0.8 Å off the site, and one O atom has moved 1.1 Å towards the defect's site. At a charge of +4, it has 5 O at 1.66 to 1.99 Å, where Zr had 8 O at 2.07 to 2.40 Å, and lies 0.9 Å off the site, and one O atom has moved 1.2 Å towards the defect's site.", "At a charge of +2 it can rearrange, but the best such structure that was found misses being stable by 0.08 eV where it comes nearest: it has 6 O at 1.68 to 2.55 Å, where Zr had 8 O at 2.07 to 2.40 Å, and lies 0.6 Å off the site, and one O atom has moved 1.2 Å towards the defect's site.", "The defect's own relaxation in HSE06 gained 0.11 eV at +4, 0.07 eV at +3, 0.04 eV at +2, 0.02 eV at +1, 0.01 eV at 0, 0.07 eV at −1 and 0.06 eV at −2.", "The following capture's numbers are only for information, and aren't settled, since one of its two states isn't counted as stable. At a charge of +3 the defect can capture an electron from the conduction-band bottom, which frees 4.27 eV. The atoms then move, by 4.0 amu^½ Å in mass-weighted distance, and give 1.60 eV to phonons, so the emission peaks at 2.67 eV. Of that relaxation, 0.36 eV is the correction for the cell's size, mostly for the ions' polarisation beyond it. The motion and its forces are only those within the cell. By the forces that set off that motion, the phonons' mean energy is 88 meV, and so the Huang–Rhys factor is 18. That makes the band 0.89 eV wide at half its height in the cold, and 0.91 eV at 300 K. The two states' parabolas cross 1.1 eV up, which is the classical barrier to capture without light. Any error in HSE06's gap passes into these energies. This capture is at the level (+3/+2), 1.45 eV above the valence-band top and 4.27 eV below the conduction-band bottom. That isn't among the levels above, since the state at a charge of +2 misses being stable by 0.08 eV where it comes nearest. In that state, it has 6 O at 1.68 to 2.55 Å, where Zr had 8 O at 2.07 to 2.40 Å, and lies 0.6 Å off the site, and one O atom has moved 1.2 Å towards the defect's site.", "In the study in r²SCAN, but for the move of the valence-band top to HSE06's, the last hole at a charge of +4 is bound hardly more deeply, if at all, than one that traps itself in the perfect crystal, which gains 0.48 eV with its self-interaction avoided. So it may belong or pass to the host, and that charge may not be stable. HSE06 often makes so wide a gap too narrow, by a few tenths of an eV or, in the widest, by over 2 eV, so levels may lie further from one edge or both than is given, and one just inside the true gap may be missed.", "The remaining notes are on the crystal's structure and ground state.", "The crystal lies 27 meV per atom above another structure of this formula, a measured one (COD 2300296) in space group P2_1/c."]}, "run_times": {"this_property": ["Our DFT code, r²SCAN single point (6 atoms, 150 k-points): 6 s on 4 vCPUs (Intel Xeon).", "Our DFT code, HSE06 single point with band energies (6 atoms, 72 k-points, bands at 4 k-points): 11 s on 16 vCPUs (AMD EPYC).", "Our DFT code, r²SCAN single point with band energies (6 atoms, 256 k-points, bands at 4 k-points): 9 s on 4 vCPUs (Intel Xeon).", "Our DFT code, r²SCAN DFPT Γ-point phonons, permittivity and Born charges with their ground state (6 atoms, 150 k-points, further k-points of its own for the field's response): 19 s on 4 vCPUs (AMD EPYC).", "pydefect, finite-size charge corrections, 49 runs: 2 to 3 s each on 4 vCPUs (Intel Xeon), summing to 1.7 min.", "Its runs, timed or not, include those on the perfect crystal, and the semilocal search for the defect's structures."]}}